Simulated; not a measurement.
{"formula": "KClO4", "space_group": "Pnma", "property": "the electronic and static permittivities, Born charges and optical vibrations at Γ", "method": {"name": "the dielectric response, starting from the crystal as relaxed in r²SCAN+rVV10", "program": "our DFT code", "run_in": "r²SCAN+rVV10", "as_run": ["Our DFT code calculated the response to a field by perturbation theory in r²SCAN, and the vibrations at Γ from displacements in r²SCAN+rVV10, for the relaxed crystal."], "by_quantity": ["birefringence: r²SCAN, of the electrons alone, at long wavelengths; in size", "electronic permittivity: r²SCAN", "refractive index: r²SCAN, of the electrons alone, at long wavelengths"], "in_general": "Perturbation theory gives the electronic permittivity and, except in most magnets, the Born charges. Where it can't take the ground state's functional, another stands in. Harmonic vibrations give the ions' part. Against measurements, r²SCAN's electronic permittivity was typically 5% off (HSE06's 2%), at worst 31% high or 66% low, and the top frequency 3%. Across 120 crystals, r²SCAN's static permittivity was typically 4% off below 20, and 21% above. Our DFT code gives the electrons' response and force constants. A repeat uses VASP. Our own scripts take slopes where runs give only forces or Berry phases, impose symmetry and sum rules, find the modes, and apply Gonze and Lee's formulas."}, "notes": ["Our DFT code calculated the response to a field by perturbation theory in r²SCAN, and the vibrations at Γ from displacements in r²SCAN+rVV10, for the relaxed crystal."], "structure": {"cell": {"a": 8.676, "b": 5.55, "c": 7.136}, "sites": [["K", "4c", 0.18, 0.25, 0.1606], ["Cl", "4c", 0.0714, 0.25, 0.6883], ["O", "4c", 0.1993, 0.25, 0.5579], ["O", "4c", 0.4268, 0.25, 0.9109], ["O", "8d", 0.0813, 0.0375, 0.8068]], "relaxed_in": "r²SCAN+rVV10", "starting_structure": "a measured one from the Crystallography Open Database"}, "values": {"electronic_permittivity": "2.25 (in r²SCAN)", "static_permittivity": 5.3, "refractive_index": "1.5 (in r²SCAN)", "birefringence": "0.004 (in r²SCAN)", "lowest_optical_vibration_at_Γ_in_cm⁻¹": 54, "highest_vibration_at_Γ_without_the_longitudinal_shift_in_cm⁻¹": 1193, "highest_vibration_at_Γ_with_the_longitudinal_shift_in_cm⁻¹": 1204}, "notes_on_the_results": {"notes": ["Electronic permittivity ε∞, with the ions held: 2.25 along a, 2.26 along b and 2.25 along c, with a mean of 2.25. Well below the gap and above the vibrations, the mean gives a refractive index of 1.500, and the birefringence is 0.004.", "Born charges in e, as means over directions: K +1.25, Cl +3.28, O1 −1.11 (principal values −1.80, −0.78 and −0.76), O2 −1.10 (principal values −1.89, −0.73 and −0.68), O3 −1.16 (principal values −1.91, −0.80 and −0.77).", "Static permittivity, with the ions free and the cell held: 4.90 along a, 6.19 along b and 4.93 along c, with a mean of 5.34. Of the 3.09 that the ions add to the mean, 0.84 comes from the vibration at 71 cm⁻¹ (kinetic energy 70% O and 27% K), 0.37 from that at 64 cm⁻¹ (83% O and 12% K) and 0.34 from that at 168 cm⁻¹ (59% K and 32% O). The polar vibrations' mean frequency, weighted by what each adds and taken over inverse squares, is 93 cm⁻¹.", "Optical vibrations at Γ, without the longitudinal shift, run from 54 to 1193 cm⁻¹, and number 69. The lowest one's kinetic energy is 66% O, 18% Cl and 16% K, and the highest one's 56% O and 44% Cl. With the field that a long polar wave brings, the highest frequency in any direction is 1204 cm⁻¹."]}, "run_times": {"this_calculation": ["Our DFT code, r²SCAN+rVV10 finite-difference Γ-point phonons with their ground state (24 atoms, 36 k-points): 2.5 min on 16 vCPUs (AMD EPYC).", "Our DFT code, r²SCAN DFPT permittivity and Born charges with their ground state (24 atoms, 36 k-points, 36-point k-mesh for the density and further k-points of its own for the field's response): 12 s on 16 vCPUs (AMD EPYC).", "Together these used 42 vCPU-minutes."]}}